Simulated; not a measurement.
{"formula": "ZnSiO3", "space_group": "Ibam", "property": "orbital make-up of the electronic states", "method": {"name": "r²SCAN, with Löwdin's projections of the states", "program": "our DFT code", "known_error": "In our tests on 61 crystals, our DFT code and VASP agreed within 0.05 eV on a centre and 1 point on a share nine times in ten, but another choice of orbitals often changes a share by 10 to 60% of itself, and typically moves a centre by 0.1 eV, or by 0.3 for an early metal's d and 0.7 for a metal's p."}, "notes": ["Our DFT code projects the states on free atoms' orbitals, made orthogonal by Löwdin's method, and our own script averages over energy, so counts and shares are approximate.", "A shell's centre is the mean energy of the middle 80% of its filled states, over all its element's atoms, and its marks are the means around their 10% and 90% points. Its count includes its share of the bonds, so a formally empty shell has one too.", "What a shell has below the lowest energy that is counted, as in the 2s bands of N, O and F, is left out, so its count can be short.", "In our tests against measurement (in arXiv:1505.05245 and arXiv:2007.11150), r²SCAN put the d states of Zn and Cd 1.6 to 3.2 eV too high.", "Energies are from the valence-band top, and states are counted down to −12 eV, or −17 for Zn 3d. A shell may have gaps between its marks, so its centre is a mean and needn't be a level. Weight in a distant band can pull a mark far out, and the centre too.", "The shares of the highest filled and the lowest empty state are means over any states that are degenerate with them. Those within 0.3 eV can differ, since a flatter band nearby can outweigh that state.", "The remaining notes are on the crystal's structure and ground state.", "The gap in r²SCAN is typically 20 to 30% too narrow, by our tests."], "caution": "Some of these results are doubtful; see the notes after them.", "structure": {"cell": {"a": 9.385, "b": 9.625, "c": 5.469}, "sites": [["Zn", "8g", 0, 0.1886, 0.25], ["Si", "8j", 0.2084, 0.4179, 0], ["O", "8f", 0.3347, 0, 0.25], ["O", "8j", 0.12, 0.8963, 0], ["O", "8j", 0.1189, 0.274, 0]], "relaxed_in": "r²SCAN", "starting_structure": "a calculated one from the Alexandria database"}, "values": {"filled_shells": {"Zn 3d": {"electrons_per_atom": 9.9, "centre_eV": -3.78, "lower_mark_eV": -5.1, "upper_mark_eV": -1.5}, "Si 3p": {"electrons_per_atom": 0.9, "centre_eV": -4.44, "lower_mark_eV": -6.7, "upper_mark_eV": -1.7}, "O 2p": {"electrons_per_atom": 5.3, "centre_eV": -2.73, "lower_mark_eV": -6.3, "upper_mark_eV": -0.4}}, "shares_within_0.3_eV_of_the_valence_band_top_percent": {"O 2p": 83, "Zn 3d": 15, "Si 3p": 1, "the rest": 2}, "shares_within_0.3_eV_of_the_conduction_band_bottom_percent": {"O 2p": 5, "Si 3p": 1, "the rest": 94}, "shares_of_the_highest_filled_state_percent": {"O 2p": 82, "Zn 3d": 16, "the rest": 2}, "shares_of_the_lowest_empty_state_percent": {"O 2p": 3, "the rest": 96}}, "ground_state": {"method": "r²SCAN", "program": "our DFT code", "energy_above_hull_meV_per_atom": 39, "magnetic_order": "none"}, "notes_on_the_results": {"notes": ["The rest of the states lies in shells that aren't named, such as most elements' outer s, or in no orbital, as between the atoms. At the conduction-band bottom it is so large that the named shells are a poor description. Most metals' empty p shells aren't projected on, so their neighbours' counts and shares take in part of that weight.", "The remaining notes are on the crystal's structure and ground state.", "The crystal's relaxation moved far from the starting structure.", "Another structure of this formula, a measured one (COD 2106565) in space group C2/c, lies 11 meV per atom below the crystal."]}, "run_times": {"this_property": ["Our DFT code, r²SCAN single point with density of states (20 atoms, 6×6×6 k-mesh, 12×12×12 k-mesh for the density of states): 41 s on 16 vCPUs (AMD EPYC)."]}}